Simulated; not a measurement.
{"formula": "La2RhPt7Ge", "space_group": "Amm2", "property": "plasma frequency and Fermi velocity", "method": {"name": "r²SCAN", "program": "The DFT code and BoltzTraP2 26.3.1", "known_error": "In our tests on 28 metals, its plasma frequencies missed the measured ones by 13% in the median and were mostly too high, most of all in the magnets Fe and FeSn, at 1.7 and 2.6 times the measured."}, "notes": ["BoltzTraP2 interpolated the bands from 1187 irreducible k-points. The sums over the Fermi surface are at 300 K, without spin–orbit coupling. The plasma frequency is Drude's, unscreened. All electrons are taken to have one mean free path λ, which isn't calculated. Correlations that make electrons heavier are left out."], "values": {"plasma_frequency_eV": 3.38, "rms_fermi_velocity_1e5_m_per_s": 4.34, "resistivity_times_mean_free_path_1e-16_ohm_m2": 19.9, "lowest_plasma_frequency_eV": 2.55, "highest_plasma_frequency_eV": 4.12, "resistivity_times_mean_free_path_along_best_axis_1e-16_ohm_m2": 13.5, "resistivity_times_mean_free_path_along_worst_axis_1e-16_ohm_m2": 35.4}, "structure": {"cell": {"a": 4.28, "b": 17.793, "c": 5.462}, "sites": [["La", "4d", 0, 0.1219, 0], ["Rh", "2a", 0, 0, 0.4983], ["Pt", "2b", 0.5, 0, 0.1609], ["Pt", "4d", 0, 0.2022, 0.4969], ["Pt", "4e", 0.5, 0.1136, 0.4954], ["Pt", "4e", 0.5, 0.2503, 0.7442], ["Ge", "2b", 0.5, 0, 0.7304]], "relaxed_in": "r²SCAN", "starting_structure": "a calculated one, made by putting other elements into a structure from the Materials Project or the Crystallography Open Database and relaxing it with the learned potential PET-OMat"}, "ground_state": {"method": "r²SCAN", "program": "dft", "energy_above_hull_meV_per_atom": 8, "magnetic_order": "none"}, "notes_on_the_results": {"notes": ["The plasma frequency is 4.12 eV along a, 3.29 along c and 2.55 along b, with a root mean square of 3.38. On their own k-mesh, these sums have 0.44 states per eV and atom at the Fermi level.", "The resistivity times λ is 13.5 × 10⁻¹⁶ Ω m² along a, 20.7 along c and 35.4 along b, with a harmonic mean of 19.9."]}, "run_times": {"this_property": ["r²SCAN single point with band energies, 8 runs (11 atoms, 240 k-points): from 15 s (bands at 79 k-points) to 49 s (bands at 594 k-points) on 16 vCPUs (AMD EPYC), summing to 4.5 min.", "BoltzTraP2, band interpolation and Boltzmann transport, 4 runs (11 atoms): from 4 s (7 bands, 182 irreducible k-points) to 13 s (7 bands, 1,187 irreducible k-points) on 4 vCPUs (AMD EPYC), summing to 28 s.", "Together these used 73 vCPU-minutes."]}}